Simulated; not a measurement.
{"step": "Al(CH3CH(CH2)CH3)3Cl* → Al(CH3CH(CH2)CH3)3* + Cl*", "abbreviations": {"CH3CH(CH2)CH3": "isobutyl, C4H9"}, "face": "RuAl(100)", "about": "Part of a network of reactions for the thermal atomic layer deposition of RuAl on itself. The slab was cut from the crystal at rev-vdW-DF2's lattice (a = 2.993 Å), and is 8.8 Å thick, with its lowest 57% of atoms held and Al outermost. In rev-vdW-DF2 it had the lowest surface energy of 8 endings of 5 low-index faces that aren't polar, each in its smallest cell, at chemical potentials midway between those of the film's equilibria with its two neighbouring solids. In rev-vdW-DF2's tests of this slab with Cl, CO and an adatom, a finer k-mesh than the energies' moved an energy of adsorption by up to 0.02 eV (0.9%), a wider cell (where the site was the same) by 0.02 eV (0.9%), and more held layers by 0.02 eV (1.2%), where the percentages are of those energies' mean size.", "method": "Plane-wave PAW DFT in our DFT code. rev-vdW-DF2 made the structures and vibrations, from starts that learned potentials proposed, and r²SCAN+rVV10, optB88-vdW and RPBE are single points on those structures. optB88-vdW is close kin to rev-vdW-DF2, so their agreement shows little, and RPBE has no dispersion, so it binds large fragments too weakly. A star marks what is adsorbed. Each fragment is alone in its cell on a clean face, where a film that grows is crowded and rough. Energies are electronic, with no zero-point energy unless they say so. The slab is Al72Ru54, with its lowest 72 atoms held, in a cell of 1.61 nm² by 30 Å, with a dipole correction. Its k-mesh is 2×2 shifted for structures and 3×3 for energies, which are extrapolated from a Gaussian smearing of 0.2 eV. Each energy had a search for lower electronic states. rev-vdW-DF2's also tested for a magnet, and the other methods have spin only where it found one. Wavenumbers are with the slab held still, so by the reduced mass the stretch of a bond to one of its atoms is too low, by up to about half where that atom is much the lighter. Reactants and products are each at their lowest found, and apart, from runs that aren't among those timed here. For a metal complex that any cycle doses, a whole silane, H2, O2, O3 and N2O, that is only among the forms in which it lands from the gas. Atoms count as bonded within 1.22 times the sum of their covalent radii plus 0.1 Å, and hollows of different stacking aren't told apart.", "search": "The learned potential PET-MAD began 18 scans and 40 guesses with the bonds half made, and refined the lowest, which it also tried at 24 other places. Another learned potential climbed from 32 copies of the lowest tops. DFT tried 4 of the lowest paths, and a lower one may exist. Moves between sites and conformers are taken to be faster than the step. One calculator jumped between all these structures, which is the likely cause of any warning on its trajectory's energy.", "known_errors": ["Against 15 barriers of small molecules on Ru, Rh, Ir and NiAl, derived from measurements (three are those of functionals that match molecular beams, one of them RPBE), the mean absolute error was 0.41 eV (46% of the mean size) in rev-vdW-DF2, 0.50 (55%) in r²SCAN+rVV10, 0.35 (39%) in optB88-vdW and 0.16 (18%) in RPBE. On average rev-vdW-DF2 put the 7 from the gas 0.56 eV (77%) too low, the 5 splittings on the surface 0.29 eV (31%) too low and the 3 recombinations 0.28 eV (22%) too high. In rev-vdW-DF2, 29 differences between them of over 0.2 eV (0.87 on average) were 58% off, and 86% had the right sign. So rev-vdW-DF2 missed our pass mark (0.2 eV and 25%, with differences under 50% off and 85% right in sign). RPBE met it. Trends between faces are barely tested. No measured case had a halogen, a precursor or a large ligand, or was on Mo or a silicide.", "In all 26 whole reactions that were checked against tabulated enthalpies (of metal halides, carbonyls and RuO₄), all four methods put the way from the gaseous precursor to the film too far uphill, by a mean 1.6 to 1.9 eV a molecule (47% to 57% of the mean size). Their spread doesn't show this error, and how it's shared among the steps is unknown.", "A random 162 steps were searched again on PET-MAD alone, about three times as hard and from another seed. In rev-vdW-DF2 its top was over 0.1 eV lower (about 14% of a typical barrier) in 24, and that much higher in 11. Only 10 of the lower ones were converged saddles that lead to the products, and those were at most 0.5 eV lower.", "As a test of the program alone, VASP made r²SCAN+rVV10 single points on the same structures for 1099 steps of smaller fragments without spin. Its barriers differed from our DFT code's by a mean 0.004 eV (0.6% of their mean size), and by at most 0.03."], "outcome": "The top is a saddle that was converged on DFT's forces, with a negative curvature along its mode. DFT relaxations from its two sides gave the structures before and after it. Those could stop at 0.05 eV/Å, so either may be a shelf and no true minimum.", "top_above_the_reactants_eV": {"r²SCAN+rVV10": 0.96, "optB88-vdW": 0.84, "RPBE": 0.75}, "reaction_energy_eV": {"rev-vdW-DF2": -0.09, "r²SCAN+rVV10": -0.1, "optB88-vdW": 0.0, "RPBE": 0.17, "range": "0.27 eV, of values near zero (0.10 eV without RPBE)", "signs": "differ, but only by RPBE's"}, "rates": {"about": "By transition-state theory, at kT/h over the highest in free energy of the top and the two sides, with no tunnelling, diffusion or count of equivalent paths. Where two fragments meet, a constant is per site, and is to be multiplied by both coverages. The adsorbate's atoms vibrate harmonically on a rigid slab, with imaginary modes and those under 50 cm⁻¹ raised to that, which understates the entropy of what is loosely bound.", "°C": [200, 300, 400], "forward": {"rev-vdW-DF2_zero_point_change_to_the_top_eV": 0.01, "rev-vdW-DF2_prefactor_over_the_top_at_300_°C_per_s": "1.7e+13", "log10_rate_constant_per_s": {"rev-vdW-DF2": [4.1, 5.7, 6.9], "r²SCAN+rVV10": [2.9, 4.8, 6.0], "optB88-vdW": [4.2, 5.8, 6.9], "RPBE": [5.2, 6.6, 7.6], "range": [2.3, 1.8, 1.6], "range_without_RPBE": [1.3, 1.0, 0.9]}}, "backward": {"rev-vdW-DF2_zero_point_change_to_the_top_eV": 0.01, "rev-vdW-DF2_prefactor_over_the_top_at_300_°C_per_s": "1.4e+13", "log10_rate_constant_per_s": {"rev-vdW-DF2": [3.0, 4.8, 6.0], "r²SCAN+rVV10": [1.8, 3.8, 5.2], "optB88-vdW": [4.1, 5.7, 6.8], "RPBE": [6.9, 8.0, 8.8], "range": [5.1, 4.2, 3.6], "range_without_RPBE": [2.3, 1.9, 1.6]}}}, "in_rev-vdW-DF2": {"apart": {"Al(CH3CH(CH2)CH3)3Cl*": "Cl to 1 Al", "Al(CH3CH(CH2)CH3)3*": "Al to 4 Al and 1 Ru; C to 1 Al (×2); H to 1 Al", "Cl*": "Cl to 1 Al"}, "along_the_path": {"before": {"eV_against_the_top_on_the_structures_mesh": -0.67, "parting_Al1–Cl41_Å": 2.4, "bonded": "Cl to 1 Al"}, "top": {"eV_against_the_top_on_the_structures_mesh": 0.0, "parting_Al1–Cl41_Å": 3.53, "bonded": "Cl to 2 Al"}, "after": {"eV_against_the_top_on_the_structures_mesh": -0.3, "parting_Al1–Cl41_Å": 4.9, "bonded": "Cl to 1 Al"}}, "at_the_top": {"bonds_to_the_slab_Å": {"Cl41–Al(s)": [2.48, 2.6]}, "own_bonds_Å": {"Al1–C2": 2.02, "C2–C5": 1.53, "C5–C7": 1.53, "C5–C11": 1.53, "Al1–C15": 1.98, "C15–C18": 1.54, "C18–C20": 1.53, "C18–C24": 1.53, "Al1–C28": 1.98, "C28–C31": 1.54, "C31–C33": 1.53, "C31–C37": 1.53}, "bader_charge_e": -1.05, "bader_charges_e": {"Al1": 2.21, "C2": -0.69, "C5": 0.09, "C7": 0.03, "C11": 0.02, "C15": -0.68, "C18": 0.09, "C20": 0.02, "C24": 0.03, "C28": -0.69, "C31": 0.1, "C33": 0.02, "C37": 0.01, "Cl41": -0.87}, "work_function_eV": {"clean": 3.39, "with_it": 3.38}, "largest_move_of_a_slab_atom_Å": 0.14, "wavenumbers_cm-1": "38i 25 32 38 43 52 55 57 65 69 80 88 96 106 117 123 128 167 180 185 234 237 249 256 266 276 287 320 330 358 369 374 377 403 448 493 511 561 616 636 669 742 787 793 808 892 895 902 931 938 941 943 946 947 951 987 996 1003 1020 1050 1125 1143 1155 1163 1164 1171 1174 1183 1190 1271 1290 1299 1301 1302 1316 1339 1342 1347 1359 1360 1366 1374 1384 1400 1416 1424 1426 1430 1433 1436 1439 1443 1446 1448 1451 1455 2679 2766 2854 2856 2863 2870 2878 2878 2911 2917 2920 2924 2926 2927 2930 2959 2970 2973 2980 2981 2984 2987 2994 2996 2998 3004 3008", "structure_Å": "Al1 0.00 0.00 3.99; C2 -1.01 1.29 2.82; H3 -0.21 1.87 2.32; H4 -1.44 0.57 2.09; C5 -2.13 2.25 3.27; H6 -2.47 2.80 2.36; C7 -1.64 3.31 4.25; H8 -0.82 3.90 3.83; H9 -1.28 2.85 5.19; H10 -2.46 4.00 4.51; C11 -3.35 1.50 3.80; H12 -3.12 0.97 4.73; H13 -4.17 2.20 4.01; H14 -3.71 0.76 3.07; C15 -0.72 -1.85 3.95; H16 -0.54 -2.18 2.90; H17 -0.10 -2.52 4.57; C18 -2.20 -2.06 4.29; H19 -2.81 -1.37 3.67; C20 -2.66 -3.48 3.96; H21 -2.51 -3.70 2.88; H22 -3.73 -3.63 4.19; H23 -2.08 -4.22 4.53; C24 -2.48 -1.74 5.76; H25 -2.18 -0.71 6.02; H26 -1.90 -2.42 6.41; H27 -3.54 -1.85 6.01; C28 1.52 0.52 5.16; H29 2.03 -0.43 5.40; H30 1.04 0.83 6.10; C31 2.59 1.57 4.78; H32 3.29 1.66 5.64; C33 2.00 2.96 4.54; H34 2.79 3.70 4.38; H35 1.38 3.30 5.39; H36 1.36 2.96 3.64; C37 3.42 1.14 3.57; H38 2.77 1.07 2.67; H39 4.22 1.86 3.36; H40 3.87 0.15 3.71; Cl41 2.29 -1.99 2.20; Al(s) 3.25 -2.93 0.11; Al(s) 1.24 -0.93 0.07"}}, "notes": ["Whatever has over nine atoms other than H is in a wider cell than the rest. Each energy is taken against its own cell's clean slab."], "run_times": ["a search for a fragment's poses with the learned potential PET-MAD (167 atoms): 1,919 s on 16 vCPUs (AMD EPYC).", "a search for a step's saddles with the learned potential PET-MAD (167 atoms): 3,972 s on 16 vCPUs (AMD EPYC).", "rev-vdW-DF2 search for a saddle and its ends in our DFT code, with the learned potential PET-MAD choosing the steps, 2 runs (167 atoms): 971 to 7,372 s each on 16 vCPUs (AMD EPYC).", "rev-vdW-DF2 relaxation of a slab in our DFT code (126 atoms): 84 s on 16 vCPUs (AMD EPYC).", "rev-vdW-DF2 single point on a slab in our DFT code, with a search for lower electronic states, 3 runs (126 to 167 atoms): 59 to 556 s each on 16 vCPUs (AMD EPYC, Intel Xeon).", "r²SCAN+rVV10 single point on a slab in our DFT code, with a search for lower electronic states, 2 runs (126 to 167 atoms): 273 to 471 s each on 16 vCPUs (AMD EPYC, Intel Xeon).", "optB88-vdW single point on a slab in our DFT code, with a search for lower electronic states, 2 runs (126 to 167 atoms): 100 to 126 s each on 16 vCPUs (AMD EPYC).", "RPBE single point on a slab in our DFT code, with a search for lower electronic states, 2 runs (126 to 167 atoms): 68 to 86 s each on 16 vCPUs (AMD EPYC, Intel Xeon).", "searches for saddles and their ends with a learned potential, and not DFT (167 atoms): 31 s on one shared H100.", "rev-vdW-DF2 force constants of an adsorbate by finite differences in our DFT code, 7 runs (167 atoms): 1,033 to 4,050 s each on 16 vCPUs (AMD EPYC, Intel Xeon)."]}